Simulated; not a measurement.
{"reaction": "[Au(OH)(H₂O)₃]²⁺ + 2 e⁻ ⇌ [Au(OH)(H₂O)] + 2 H₂O", "what": "Reduction of Au(III) with only water's ligands, at a net charge of +2, to Au(I), with no proton", "about": "An equilibrium in water at 25 °C and infinite dilution, of the sort that decides what wet etches, cleans and polishes dissolve and keep in solution. A complex here has one central atom, and is given in its lowest form found, with whatever number of bound waters that has. Ions and ligands are crossed to fill series, so many of these species would really precipitate, polymerise or react further, or form too slowly to be seen, and none of that is considered.", "series": ["Reduction of M(III) with only water's ligands, at a net charge of +2, to M(I), with no proton", "Reduction of Au(III) with only water's ligands, at a net charge of q, to Au(I), with no proton"], "method": {"solvent": "There are two models of the water, both inside a continuum. The fuller one gives each solute 12 explicit outer waters, beyond any that are bound to its centre. The other has no outer waters. The continuum has no hydrogen bonds, and hydrates small or highly charged ions too weakly, so without outer waters a reaction that neutralises charge is often too favourable by many powers of ten.", "structures": "The learned potential OrbMol-v2, with a cheap continuum and corrections from DFT, searched the number of bound waters, the donors, the protons' places, the shape and the conformation. The lowest forms were then relaxed in B3LYP-D4 by PySCF, in C-PCM water with SMD's radii, with def2-SVP on H to F, def2-TZVP on heavier atoms (less the main groups' f functions), and diffuse functions on N, chalcogens and halogens. They were ranked by their free energy in ωB97M-V, the main method, less 8 kJ/mol for each bound water, which is our estimate of its gain from outer waters. The lowest was given outer waters, as were any close second and any likely form with one or two more bound waters, which may last only among outer ones. The lowest of those was then taken, by that method and the potential's vibrations, or by DFT's own where those were in doubt. It's used in every method. The model with no outer waters uses the form from which that cluster was begun, which needn't be its own lowest. Except under its clusters, a species is described below as it is with no outer waters.", "outer_waters": "The learned potential searched about 250 arrangements of the outer waters on that form, and B3LYP-D4 relaxed the whole of the likeliest cluster in which the solute keeps its protons and ligands. Its vibrations are from one-sided differences of DFT's forces, less the potential's estimate of their anharmonic error. A solute X has the chemical potential of X(H₂O)₁₂, less that of (H₂O)₁₂ at a twelfth of the liquid's concentration. One minimum so stands for the liquid's many arrangements. Bound waters may come off as it relaxes, which leaves more than 12 outer ones, and those further ones are subtracted at water's own chemical potential. The solute's conformation isn't searched again among the waters, so it may keep an inner hydrogen bond that they would really open. A free ligand, or an ion with only water's ligands, usually has the mean of two or three independent searches. Any CCSD(T) value with outer waters is ωB97M-V's, plus what CCSD(T) changes in the reaction without them, in which each proton is for this counted as H₃O⁺ less H₂O. There is none if a species has another form among the waters.", "free_energies": "All methods share the terms for nuclear motion: a rigid rotor with B3LYP-D4's unscaled harmonic vibrations, from differences of its forces, with Grimme's free-rotor entropy for modes under about 100 cm⁻¹. Small imaginary wavenumbers, which waters' nearly free turns often give, count as real. The terms include the spin's multiplicity and the symmetry number, which for a complex and its clusters is that of its donors on the nearest ideal polyhedron, halved if it's chiral and its ligand isn't. A linear complex has the whole molecule's, if that is larger. Other forms, conformers and orbital degeneracy aren't counted. Solutes are at 1 mol/L, and water is the pure liquid.", "energies": "Final energies are single points by PySCF, in the def2-TZVPD basis with density fitting, in SMD's continuum of water at 25 °C, with SMD18's radii for Br and I and at least 2 Å for each metal. Elements past Kr have def2's scalar-relativistic core potentials, and there is no other relativity, no spin–orbit coupling and no counterpoise correction. The second continuum is C-PCM, with 1.2 times the van der Waals radii (1.32 Å for H, and at least 2.4 Å for metals) and no surface tensions. The values in a vacuum are on the same structures. There most ions with two or more negative charges don't bind their last electrons, which only the basis holds in. CCSD(T) is a composite estimate of its basis limit in a vacuum, with ωB97M-V's solvation energy added: Hartree–Fock in quadruple zeta, MP2's correlation extrapolated from triple and quadruple zeta (both by PySCF), and Psi4's DLPNO-CCSD(T) less its local MP2 in triple zeta, with its normal cut-offs, but for a tight one on pairs and looser ones on triples. The bases are jun-cc-pV(n+d)Z for H, B to F and Al to Cl, cc-pwCVnZ for the d block, and aug-cc-pwCVnZ less its highest diffuse shell for the heavier p block, with core potentials from Cu on. The d block's outer cores and the heavier p block's d shells are correlated, and other cores are frozen. On 14 small reactions of ours, the local approximation was 0.014 eV (0.6% of their mean size) from canonical CCSD(T) on average, and at most 0.04 eV (3%), and bound every complex a little too weakly.", "water": "With outer waters, a water molecule's chemical potential is the step from (H₂O)₁₂ to (H₂O)₁₃, by the means of about 16 searches of each. Without them, it's that of one molecule in the continuum, at 55.34 mol/L.", "protons": "With outer waters, the proton's chemical potential is calculated, as the step from (H₂O)₁₂ to H⁺(H₂O)₁₂. Without them it isn't calculated: its hydration free energy is −1112.5 kJ/mol, which Tissandier and colleagues derived from measurements (as given by Kelly, Cramer and Truhlar, J. Phys. Chem. B 111, 408).", "electrons": "The electron is at the standard hydrogen electrode, with H₂ gas at 1 bar calculated in the same method.", "properties": "Charges, spins and Wiberg's bond orders are of ωB97M-V's orbitals in SMD, in intrinsic atomic orbitals that are built on the free atoms' Hartree–Fock orbitals. The frontier levels are that calculation's too, where the lowest empty one is often a diffuse state, and the dipole is about the centre of mass.", "tests": "Of 464 species that were searched again with twice the starts, 13 came out over 14 kJ/mol lower with outer waters, which is 2.5 powers of ten in a constant, and 13 as much higher. The largest fall was 25 kJ/mol. Of 925 searches of outer waters on ions that had several, 1 ended over 25 kJ/mol above their middle one, or the lower of two. Such a stray is left out, but wouldn't be noticed in a complex with a ligand, which nearly always has only one. In 189 reactions with no outer waters, ωB97M-V/def2-QZVPPD was 2.9 kJ/mol from the main method on average (4.2% of their free energies' mean size). In 189 reactions with no outer waters, ωB97M-V by Psi4 was 0.9 kJ/mol from the main method on average (1.3% of their free energies' mean size).", "runs": "The runs below include those on rival forms, whose warnings needn't apply to the forms that are used."}, "results": [{"model": "with 12 outer waters", "equation": "[Au(OH)(H₂O)₃]²⁺ + 2 e⁻ ⇌ [Au(OH)(H₂O)] + 2 H₂O", "known_error": "Against 76 potentials that were measured, or follow from measured constants, ωB97M-V's values with 12 outer waters were 0.20 V off on average (34% of their mean size), with a mean error of +0.12. The other methods' average misses were: PBE0-D3(BJ) 0.19, r²SCAN-D4 0.31, CCSD(T) 0.08 (on 12). Between like-charged cases that differ only in the ion or the ligand, the 104 changes were off by 35% of their measured mean size, and 96% of the 83 of 0.2 V or more had the right sign. Within one oxidation state, the 46 changes were off by 14% of their measured mean size, and 100% of the 35 of 0.2 V or more had the right sign. The check of ωB97M-V, whose marks were 0.3 V, 50% and 85%, was passed. For the 47 with only water's ligands, the mean error was +0.14, with a standard deviation of 0.27. Too few have this case's charges or this ion to give an error for those.", "scatter": "Independent searches of one solute's outer waters scatter by about 6 kJ/mol, which here is a standard deviation of about 0.02 in the value.", "standard potential against the hydrogen electrode, in V": {"ωB97M-V": 1.25, "PBE0-D3(BJ)": 1.26, "r²SCAN-D4": 1.03, "CCSD(T)": 1.27}, "agreement": "The 4 methods agree in sign, and span 0.24, or 19% of ωB97M-V's value. They share the structures and the model of the water, whose errors aren't in that spread."}, {"model": "with no outer waters", "equation": "[Au(OH)(H₂O)₃]²⁺ + 2 e⁻ ⇌ [Au(OH)(H₂O)] + 2 H₂O", "known_error": "Against 76 potentials that were measured, or follow from measured constants, ωB97M-V's values with no outer waters were 0.47 V off on average (83% of their mean size), with a mean error of +0.43. The other methods' average misses were: PBE0-D3(BJ) 0.36, r²SCAN-D4 0.27, LC-ωPBE-D3(BJ) 0.44, CCSD(T) 0.29 (on 12). Between like-charged cases that differ only in the ion or the ligand, the 104 changes were off by 29% of their measured mean size, and 99% of the 83 of 0.2 V or more had the right sign. Within one oxidation state, the 46 changes were off by 18% of their measured mean size, and 100% of the 35 of 0.2 V or more had the right sign. The check of ωB97M-V, whose marks were 0.3 V, 50% and 85%, was missed. For the 47 with only water's ligands, the mean error was +0.43, with a standard deviation of 0.37. Too few have this case's charges or this ion to give an error for those.", "standard potential against the hydrogen electrode, in V": {"ωB97M-V": 1.81, "PBE0-D3(BJ)": 1.64, "r²SCAN-D4": 1.47, "LC-ωPBE-D3(BJ)": 1.6, "CCSD(T)": 1.74}, "agreement": "The 5 methods agree in sign, and span 0.34, or 19% of ωB97M-V's value. They share the structures and the model of the water, whose errors aren't in that spread.", "in_another_continuum": {"ωB97M-V in C-PCM": 2.16}}], "free_energy's_parts_kJ_per_mol, with H₂ as the reductant": {"ωB97M-V energy in a vacuum": 1083.8, "ωB97M-V SMD solvation": 898.7, "the protons' cited hydration": -2225.1, "B3LYP-D4 nuclear motion, with spin and symmetry": -106.9, "total with no outer waters": -349.5, "ωB97M-V change to the model with outer waters": 108.7, "total with 12 outer waters": -240.9}, "second_search": {"about": "The species were searched again, with twice the starts and other random numbers, and their outer waters once more. The record's other values are the first search's.", "equation": "[Au(OH)(H₂O)₃]²⁺ + 2 e⁻ ⇌ [Au(OH)(H₂O)] + 2 H₂O", "ωB97M-V's standard potential against the hydrogen electrode, in V": {"with 12 outer waters": 1.19, "with no outer waters": 1.82}, "ωB97M-V_free_energy_above_the_first_search's_form_with_no_outer_waters_kJ_per_mol": {"[Au(OH)(H₂O)₃]²⁺": 0.9, "[Au(OH)(H₂O)]": -0.3}}, "species": [{"species": "[Au(OH)(H₂O)₃]²⁺", "spin": "singlet", "spins_tried": ["singlet"], "coordination_number": 4, "shape": "square planar", "opposite_each_other": ["H₂O and H₂O", "H₂O and OH"], "bonds_to_the_centre": [{"donor": "OH", "B3LYP-D4_lengths_Å": [1.938], "ωB97M-V_bond_orders": [0.64]}, {"donor": "H₂O", "B3LYP-D4_lengths_Å": [2.018, 2.02, 2.077], "ωB97M-V_bond_orders": [0.38, 0.38, 0.27]}], "ωB97M-V_charges_e": {"Au": 1.56, "H₂O, on average": 0.28, "OH": -0.39}, "most_positive_proton": {"on": "O", "ωB97M-V_charge_e": 0.476, "B3LYP-D4_bond_length_Å": 0.981}, "ωB97M-V_levels_eV": {"highest filled": -11.759, "lowest empty": -2.206}, "ωB97M-V_dipole_D": 8.46, "ωB97M-V_SMD_solvation_energy_kJ_per_mol": -1057.2, "CCSD_T1_diagnostic": 0.0159, "B3LYP-D4_zero_point_energy_kJ_per_mol": 239.1, "symmetry_number": 2, "searched": {"relaxations by the learned potential": 264, "constitutions ranked by DFT": 3, "forms that DFT began to relax": 5}, "B3LYP-D4_harmonic_wavenumbers_cm⁻¹": "33 116 155 172 191 198 205 224 236 457 494 524 622 675 720 738 868 880 924 1064 1578 1591 1596 3612 3623 3663 3684 3689 3707 3731", "B3LYP-D4_atoms_Å": "Au 0.000 0.000 0.000; O -1.043 -0.723 1.644; O -0.938 -1.344 -1.181; O 0.873 1.404 1.158; O 0.855 0.774 -1.557; H 1.684 0.275 -1.690; H 1.454 1.982 0.619; H -0.580 -0.573 2.492; H -0.668 -2.264 -0.976; H 1.439 1.005 1.853; H -1.218 -1.684 1.593; H -0.715 -1.191 -2.124", "its_clusters_with_outer_waters": [{"hydrogen_bonds_given_to_the_outer_waters": 7, "hydrogen_bonds_taken_from_them": 3, "ωB97M-V_charge_on_them_e": 0.75, "B3LYP-D4_bonds_to_the_centre_Å": {"OH": [1.973], "H₂O": [2.013, 2.016, 2.046]}, "ωB97M-V_chemical_potential_less_that_with_no_outer_waters_kJ_per_mol": -90.5}, {"hydrogen_bonds_given_to_the_outer_waters": 7, "hydrogen_bonds_taken_from_them": 1, "ωB97M-V_charge_on_them_e": 0.78, "B3LYP-D4_bonds_to_the_centre_Å": {"OH": [1.965], "H₂O": [2.01, 2.015, 2.053]}, "ωB97M-V_chemical_potential_less_that_with_no_outer_waters_kJ_per_mol": -84.1}, {"hydrogen_bonds_given_to_the_outer_waters": 7, "hydrogen_bonds_taken_from_them": 2, "ωB97M-V_charge_on_them_e": 0.72, "B3LYP-D4_bonds_to_the_centre_Å": {"OH": [1.966], "H₂O": [1.998, 2.019, 2.044]}, "ωB97M-V_chemical_potential_less_that_with_no_outer_waters_kJ_per_mol": -91.1}], "the_first_cluster's_B3LYP-D4_atoms_Å": "Au 0.000 0.000 0.000; O -1.170 -0.128 1.673; O -0.665 -1.787 -0.655; O 0.621 1.783 0.698; O 1.103 0.189 -1.625; H 1.861 -0.445 -1.469; H 1.189 2.254 -0.004; H -0.588 -0.397 2.478; H 0.045 -2.518 -0.382; H 1.226 1.610 1.528; H -1.871 -0.849 1.555; H -0.684 -1.761 -1.673; O 1.971 2.730 -1.302; H 2.926 2.806 -1.149; H 1.831 1.821 -1.668; O 1.106 -3.432 -0.004; H 1.375 -3.288 0.938; H 0.913 -4.397 -0.123; O -0.504 -1.391 -3.215; H 0.183 -0.731 -2.963; H -0.033 -2.078 -3.713; O 1.956 -2.687 2.470; H 2.379 -3.351 3.036; H 2.676 -2.063 2.198; O 0.390 -0.754 3.600; H 0.007 -0.943 4.494; H 0.908 -1.547 3.316; O 2.886 3.244 4.274; H 2.176 3.861 4.512; H 3.255 2.958 5.125; O -2.905 -2.002 1.125; H -2.941 -2.745 1.747; H -2.367 -2.319 0.375; O 0.597 -6.079 -0.355; H -0.341 -6.279 -0.507; H 1.051 -6.434 -1.136; O 3.033 -1.596 -1.003; H 3.319 -1.256 -0.125; H 2.453 -2.354 -0.782; O 2.052 1.199 2.699; H 1.475 0.582 3.213; H 2.335 1.929 3.307; O 3.651 -0.735 1.578; H 4.572 -0.689 1.875; H 3.196 0.047 1.977; O -0.676 -1.273 6.052; H -1.640 -1.165 6.073; H -0.349 -0.677 6.745"}, {"species": "[Au(OH)(H₂O)]", "spin": "singlet", "coordination_number": 2, "shape": "linear", "opposite_each_other": ["H₂O and OH"], "bonds_to_the_centre": [{"donor": "OH", "B3LYP-D4_lengths_Å": [1.995], "ωB97M-V_bond_orders": [0.5]}, {"donor": "H₂O", "B3LYP-D4_lengths_Å": [2.1], "ωB97M-V_bond_orders": [0.26]}], "ωB97M-V_charges_e": {"Au": 0.5, "H₂O": 0.17, "OH": -0.67}, "most_positive_proton": {"on": "O", "ωB97M-V_charge_e": 0.45, "B3LYP-D4_bond_length_Å": 0.974}, "ωB97M-V_levels_eV": {"highest filled": -9.553, "lowest empty": 0.757}, "ωB97M-V_dipole_D": 8.95, "ωB97M-V_SMD_solvation_energy_kJ_per_mol": -96.9, "CCSD_T1_diagnostic": 0.0157, "B3LYP-D4_zero_point_energy_kJ_per_mol": 98.1, "symmetry_number": 1, "searched": {"relaxations by the learned potential": 264, "constitutions ranked by DFT": 4, "forms that DFT began to relax": 7}, "B3LYP-D4_harmonic_wavenumbers_cm⁻¹": "79 164 169 411 542 563 742 870 1584 3718 3779 3784", "B3LYP-D4_atoms_Å": "Au 0.000 0.000 0.000; O -2.030 -0.459 0.284; O 1.930 0.440 -0.245; H -2.179 -1.056 1.039; H 2.142 0.259 -1.174; H -2.567 0.333 0.465", "its_clusters_with_outer_waters": [{"hydrogen_bonds_given_to_the_outer_waters": 2, "hydrogen_bonds_taken_from_them": 3, "ωB97M-V_charge_on_them_e": -0.01, "B3LYP-D4_bonds_to_the_centre_Å": {"OH": [2.014], "H₂O": [2.068]}, "ωB97M-V_chemical_potential_less_that_with_no_outer_waters_kJ_per_mol": -11.9}, {"hydrogen_bonds_given_to_the_outer_waters": 3, "hydrogen_bonds_taken_from_them": 3, "ωB97M-V_charge_on_them_e": 0.01, "B3LYP-D4_bonds_to_the_centre_Å": {"OH": [2.012], "H₂O": [2.077]}, "ωB97M-V_chemical_potential_less_that_with_no_outer_waters_kJ_per_mol": -15.3}, {"hydrogen_bonds_given_to_the_outer_waters": 3, "hydrogen_bonds_taken_from_them": 3, "ωB97M-V_charge_on_them_e": 0.03, "B3LYP-D4_bonds_to_the_centre_Å": {"OH": [2.016], "H₂O": [2.082]}, "ωB97M-V_chemical_potential_less_that_with_no_outer_waters_kJ_per_mol": -9.0}], "the_first_cluster's_B3LYP-D4_atoms_Å": "Au 0.000 0.000 0.000; O -2.028 0.161 0.371; O 1.959 -0.296 -0.359; H -2.229 -0.241 1.285; H 2.295 0.426 -0.912; H -2.339 1.118 0.363; O -0.499 -2.981 2.226; H 0.415 -2.952 2.602; H -0.999 -3.681 2.707; O -2.728 -2.144 -1.208; H -1.911 -2.659 -0.983; H -2.601 -1.286 -0.757; O 1.906 -2.734 -1.496; H 1.999 -1.825 -1.099; H 2.646 -3.246 -1.136; O -2.713 2.704 0.346; H -3.208 2.949 -0.451; H -1.824 3.125 0.242; O -2.345 -1.007 2.655; H -3.137 -1.593 2.682; H -1.595 -1.648 2.562; O -0.539 -3.606 -0.465; H 0.326 -3.310 -0.835; H -0.487 -3.399 0.499; O -4.310 -2.962 2.656; H -4.551 -3.128 1.704; H -5.147 -2.915 3.141; O -2.294 -4.674 3.463; H -3.078 -4.138 3.194; H -2.419 -5.535 3.036; O 3.287 -0.691 1.914; H 3.189 0.108 2.452; H 2.799 -0.492 1.063; O -0.115 3.603 0.210; H 0.136 4.052 -0.613; H 0.329 2.739 0.160; O -4.760 -3.426 0.038; H -4.037 -2.941 -0.444; H -5.588 -3.067 -0.316; O 2.086 -2.834 3.109; H 2.168 -2.703 4.066; H 2.519 -2.039 2.703"}], "run_times": ["a search by a learned potential (OrbMol-v2, with a cheap continuum), with single points by B3LYP-D4 in C-PCM water in PySCF, 3 runs (3 to 12 atoms): 18 to 78 s each on 8 vCPUs (AMD EPYC).", "relaxation of the likeliest forms by B3LYP-D4 in C-PCM water, in PySCF, 7 runs (3 to 12 atoms): 17 to 358 s each on 4 vCPUs (AMD EPYC, Intel Xeon).", "a search by a learned potential (OrbMol-v2, with a cheap continuum), with single points and forces by B3LYP-D4 in C-PCM water in PySCF, 2 runs (9 to 12 atoms): 51 to 78 s each on 8 vCPUs (AMD EPYC, Intel Xeon).", "vibrations by B3LYP-D4 in C-PCM water, in PySCF, 7 runs (2 to 12 atoms): 5 to 294 s each on 4 vCPUs (AMD EPYC).", "def2-TZVPD single points in PySCF, in four functionals in SMD water, and in ωB97M-V also in C-PCM and a vacuum, 12 runs (2 to 12 atoms): 5 to 243 s each on 4 vCPUs (AMD EPYC).", "relaxation of the likeliest forms by B3LYP-D4 in C-PCM water, in PySCF (12 atoms): 199 s on 8 vCPUs (AMD EPYC).", "a search of outer waters by a learned potential (OrbMol-v2, with a cheap continuum), 8 runs (42 to 48 atoms): 369 to 864 s each on 32 vCPUs (AMD EPYC, Intel Xeon).", "relaxation with outer waters by B3LYP-D4 in C-PCM water, in PySCF, 8 runs (42 to 48 atoms): 263 to 1,335 s each on 16 vCPUs (AMD EPYC, Intel Xeon).", "vibrations with outer waters by B3LYP-D4 in C-PCM water, in PySCF, 12 runs (42 to 48 atoms): 1,030 to 2,156 s each on 32 vCPUs (AMD EPYC, Intel Xeon).", "def2-TZVPD single points in PySCF, in three functionals in SMD water, 4 runs (48 atoms): 763 to 1,187 s each on 16 vCPUs (AMD EPYC, Intel Xeon).", "a search for forms with more bound waters by a learned potential (OrbMol-v2, with a cheap continuum), with single points by B3LYP-D4 in C-PCM water in PySCF, 2 runs (9 atoms): 22 to 24 s each on 8 vCPUs (AMD EPYC).", "def2-TZVPD single points in PySCF, in three functionals in SMD water, 4 runs (42 atoms): 801 to 1,566 s each on 8 vCPUs (AMD EPYC, Intel Xeon).", "a search by a learned potential (OrbMol-v2, with a cheap continuum), with single points by B3LYP-D4 in C-PCM water in PySCF, 2 runs (6 to 12 atoms): 41 to 85 s each on 16 vCPUs (AMD EPYC).", "a search by a learned potential (OrbMol-v2, with a cheap continuum), with single points and forces by B3LYP-D4 in C-PCM water in PySCF, 2 runs (9 to 12 atoms): 79 to 80 s each on 16 vCPUs (AMD EPYC, Intel Xeon).", "relaxation by B3LYP-D4 in C-PCM water, in PySCF (2 atoms): 17 s on 4 vCPUs (AMD EPYC)."]}